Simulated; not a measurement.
{"formula": "Sr3Rh4Zn4", "space_group": "I-43m", "property": "orbital make-up of the electronic states", "method": {"name": "r²SCAN, with Löwdin's projections of the states", "program": "our DFT code", "known_error": "In our tests on 61 crystals, our DFT code and VASP agreed within 0.05 eV on a centre and 1 point on a share nine times in ten, but another choice of orbitals often changes a share by 10 to 60% of itself, and typically moves a centre by 0.1 eV, or by 0.3 for an early metal's d and 0.7 for a metal's p."}, "notes": ["Our DFT code projects the states on free atoms' orbitals, made orthogonal by Löwdin's method, and our own script averages over energy, so counts and shares are approximate.", "A shell's centre is the mean energy of the middle 80% of its filled states, over all its element's atoms, and its marks are the means around their 10% and 90% points. Its count includes its share of the bonds, so a formally empty shell has one too.", "In our tests against measurement (in arXiv:1505.05245 and arXiv:2007.11150), r²SCAN put the d states of Zn and Cd 1.6 to 3.2 eV too high.", "Energies are from the Fermi level, and states are counted down to −12 eV, or −17 for Zn 3d. A shell may have gaps between its marks, so its centre is a mean and needn't be a level. Weight in a distant band can pull a mark far out, and the centre too.", "Densities of states are of both spins, and are converged to about 5%, except beside narrow peaks and in dips. Those at the Fermi level are averaged over about 0.1 eV, so beside a steep edge they take in its tail.", "The rest of the states lies in shells that aren't named, such as most elements' outer s, or in no orbital, as between the atoms. Most metals' empty p shells aren't projected on, so their neighbours' counts and shares take in part of that weight.", "The empty d shell of Sr is projected on for the shares, and not for the counts.", "The d shell of Sr is wide enough to take in part of the neighbours' states, so its weight at the Fermi level can be too high."], "caution": "The crystal's structure or ground state is in some doubt; see the notes after the results.", "structure": {"cell": {"a": 7.736}, "sites": [["Sr", "6b", 0, 0.5, 0.5], ["Rh", "8c", 0.1232, 0.1232, 0.1232], ["Zn", "8c", 0.3061, 0.3061, 0.3061]], "relaxed_in": "r²SCAN", "starting_structure": "a calculated one from the Open Quantum Materials Database"}, "values": {"filled_shells": {"Rh 4d": {"electrons_per_atom": 8.8, "centre_eV": -1.83, "lower_mark_eV": -3.9, "upper_mark_eV": -0.6}, "Zn 3d": {"electrons_per_atom": 10.0, "centre_eV": -6.82, "lower_mark_eV": -7.0, "upper_mark_eV": -6.7}}, "states_at_the_fermi_level_per_eV_per_atom": 0.095, "mean_states_per_eV_per_atom_in_ranges_from_the_fermi_level": {"−1.5 to 0 eV": 1.32, "−0.3 to 0 eV": 0.52, "0 to 0.3 eV": 0.11, "0 to 1.5 eV": 0.4}, "shares_at_the_fermi_level_percent": {"Rh 4d": 51, "Sr 4d": 19, "Zn 3d": 1, "the rest": 29}, "states_at_the_fermi_level_per_eV_per_atom_of_its_element": {"Sr 4d": 0.066, "Rh 4d": 0.13, "Zn 3d": 0.002}}, "ground_state": {"method": "r²SCAN", "program": "our DFT code", "energy_above_hull_meV_per_atom": 0, "magnetic_order": "none"}, "notes_on_the_results": {"notes": ["Within 1.5 eV of the Fermi level the density of states, per eV and atom and averaged over about 0.1 eV, is highest (2.21) at −1.35 eV. It stays above half of that from −1.58 to −1.23 eV, which reaches beyond those 1.5 eV. Within 1.5 eV of the Fermi level it is lowest (0.080) at +0.05 eV.", "The remaining notes are on the crystal's structure and ground state.", "The ground state's bands, in r²SCAN, touch or overlap only slightly, and that functional can close a real gap."]}, "run_times": {"this_property": ["Our DFT code, r²SCAN single point with density of states, 2 runs (11 atoms, 7×7×7 k-mesh, 12×12×12 k-mesh for the density of states): 19 to 23 s each on 16 vCPUs (AMD EPYC).", "Of these, the runs added for the analysis of the shells (methods run: r²SCAN) used 6.1 vCPU-minutes.", "Of these, the runs added for the analysis of the Fermi level (methods run: r²SCAN) used 5.1 vCPU-minutes.", "A calculation may also rest on runs that weren't added for it."]}}